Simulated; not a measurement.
{"formula": "Rb2PbP2S6", "space_group": "R-3m", "property": "spin–orbit splittings at the band edges", "method": {"name": "r²SCAN with spin–orbit coupling", "program": "dft", "known_error": "In our tests on 11 semiconductors with no atom heavier than tellurium, r²SCAN's split-off energies were typically 5% under the measured ones (in Carrier and Wei, arXiv:cond-mat/0403409), while its gaps are usually too narrow, and its spin splittings have had only one test against measurement (Sakano et al., arXiv:1205.3005)."}, "notes": ["The bands, and so the gap, were made self-consistent with spin–orbit coupling, with no atom moved.", "The crystal has an inversion, which with time reversal keeps every level twofold, so no band's spins are split.", "The remaining notes are on the crystal's structure and ground state.", "The ground state's two gaps alone don't show whether spin–orbit coupling has inverted the bands.", "Without spin–orbit coupling, the gap in r²SCAN+rVV10 of a compound of Pb, Bi or Po can be far wider than the real one, as it is in PbTe and Bi₂Te₃.", "With spin–orbit coupling a gap in r²SCAN+rVV10 is usually too narrow, unless the bands are inverted, so it needn't be nearer the real one than the gap without."], "caution": "Some of these results are doubtful; see the notes after them.", "values": {"r²SCAN_gap_without_the_coupling_eV": 0.82, "r²SCAN_gap_with_the_coupling_eV": 0.54, "valence_top_at": "Γ", "conduction_bottom_at": "Γ", "valence_spin_splitting_meV": 0, "valence_spin_splitting_coefficient_α_eV_Å": 0, "conduction_spin_splitting_meV": 0, "conduction_spin_splitting_coefficient_α_eV_Å": 0}, "structure": {"cell": {"a": 7.002, "c": 21.75}, "sites": [["Rb", "6c", 0, 0, 0.2257], ["Pb", "3a", 0, 0, 0], ["P", "6c", 0, 0, 0.4471], ["S", "18h", 0.1625, 0.8375, 0.5733]], "relaxed_in": "r²SCAN+rVV10", "starting_structure": "a calculated one from the Alexandria database"}, "ground_state": {"method": "r²SCAN+rVV10", "program": "dft", "energy_above_hull_meV_per_atom": 73, "magnetic_order": "none"}, "notes_on_the_results": {"notes": ["In so narrow a gap the coupling may have inverted the bands, which this calculation doesn't check.", "Without the coupling, neither edge is a threefold level that lies clear of the other bands, so no split-off energy is given."]}, "run_times": {"this_property": ["r²SCAN single point, 2 runs (11 atoms): 14 s (50 k-points) and 24 s (162 k-points) on 4 vCPUs (Intel Xeon).", "r²SCAN single point with band energies (11 atoms, 108 k-points, bands at 60 k-points): 8 s on 16 vCPUs (Intel Xeon).", "r²SCAN single point with band energies (11 atoms, 108 k-points, bands at 7 k-points): 20 s on 4 vCPUs (Intel Xeon).", "r²SCAN+SOC single point with band energies (11 atoms, 4×4×4 k-mesh, with a search for the band edges over many further k-points): 12 s on 16 vCPUs (Intel Xeon).", "Together these used 9.2 vCPU-minutes."]}}